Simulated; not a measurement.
{"formula": "La3Pt4", "space_group": "R-3", "property": "Bader charges", "method": {"name": "r²SCAN, with Bader's analysis of the density", "program": "our DFT code", "known_error": "In our tests on over 100 crystals, our DFT code's and VASP's mean charges of an element differed by 0.01 e in the median, and by about 0.3 e at most, in perchlorates, where our DFT code's match a calculation with all the electrons."}, "notes": ["Sites are numbered by element in the order of the structure's list, and are given only where an element's atoms differ by 0.05 e or more.", "A Bader charge is not an oxidation state: in a salt it's usually smaller, and in an alloy it also counts how the atoms share the space.", "Our own script averages the atoms' charges, and gives any maximum of the density on a bond between two like atoms of a non-metal or metalloid to those atoms.", "Electrons between the atoms, as in an electride, count as an atom's unless the density has a maximum there.", "The values leave out spin–orbit coupling."], "values": {"mean_charges_e": {"La": 1.59, "Pt": -1.19}, "charges_of_unlike_sites_e": {"Pt1": -1.16, "Pt2": -1.06, "Pt3": -1.22}, "mean_basin_volumes_Å3": {"La": 20.2, "Pt": 25.7}}, "structure": {"cell": {"a": 13.935, "c": 5.828}, "sites": [["La", "18f", 0.0419, 0.2085, 0.2413], ["Pt", "3a", 0, 0, 0], ["Pt", "3b", 0, 0, 0.5], ["Pt", "18f", 0.0545, 0.4452, 0.3876]], "relaxed_in": "r²SCAN", "starting_structure": "a calculated one from the Materials Project"}, "ground_state": {"method": "r²SCAN", "program": "our DFT code", "energy_above_hull_meV_per_atom": 0, "magnetic_order": "none"}, "run_times": {"this_property": ["Our DFT code, r²SCAN single point with Bader charges (14 atoms, 320 k-points): 24 s on 16 vCPUs (AMD EPYC)."]}}